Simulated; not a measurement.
{"formula": "BaAl3", "space_group": "Pmma", "property": "relaxed structure and formation energy", "method": {"name": "r²SCAN", "program": "dft", "known_error": "On alloys and other crystals with few anions or none in our tests, it missed measured formation enthalpies by 0.05 eV per atom and volumes by 1.5% on average. Its competing phases and elements may have used any of our builds. Put on one zero, their energies agreed within 0.13 meV per atom in nine of ten, but about one magnetic run in fifty ended in another state."}, "notes": ["A learned potential took the relaxation's first steps, and DFT finished it. No distortion of lower symmetry was looked for, except any that an order of spins or orbitals brings, so the crystal may be unstable against one.", "The hull is built from a list of measured and predicted phases of these elements, in the same method. Most of those were relaxed by a learned potential and then loosely by DFT, which in a few left the potential's cell as it was.", "The states at the Fermi level are averaged over about 0.1 eV.", "A label such as Al1 counts that element's sites, in the structure's order.", "The formation energy is relative to bcc Ba and fcc Al."], "structure": {"cell": {"a": 5.752, "b": 4.385, "c": 8.119}, "sites": [["Ba", "2e", 0.25, 0, 0.3353], ["Al", "2b", 0, 0.5, 0], ["Al", "2e", 0.25, 0, 0.9113], ["Al", "2f", 0.25, 0.5, 0.7116]], "relaxed_in": "r²SCAN", "before_relaxation": {"source": "a calculated one from the Alexandria database", "space_group": "Pmma", "cell": {"a": 5.875, "b": 4.334, "c": 8.099}, "sites": [["Ba", "2e", 0.25, 0, 0.3326], ["Al", "2b", 0, 0.5, 0], ["Al", "2e", 0.25, 0, 0.9067], ["Al", "2f", 0.25, 0.5, 0.7026]]}}, "values": {"formation_energy_eV_per_atom": -0.236, "energy_above_hull_meV_per_atom": 50, "cohesive_energy_eV_per_atom": 3.44, "band_gap_eV": 0.0, "states_at_fermi_level_per_eV_per_atom": 0.29, "unenhanced_sommerfeld_coefficient_mJ_per_K2_per_mol_of_atoms": 0.7, "density_g_per_cm3": 3.54, "volume_Å3_per_atom": 25.59, "magnetic_order": "none", "dimensions_of_bonding": 3, "is_polar": false, "nearest_neighbours_Å": {"Al–Al": 2.72, "Ba–Al": 3.44}, "neighbours": {"Ba": "13 Al at 3.44 to 3.78 Å and 4 Ba (2 at 3.93 and 2 at 4.38 Å)", "Al1": "8 Al (4 at 2.72, 2 at 2.75 and 2 at 2.88 Å) and 4 Ba at 3.78 Å [icosahedron]", "Al2": "8 Al (4 at 2.72, 2 at 2.73 and 2 at 3.22 Å) and 3 Ba (1 at 3.44 and 2 at 3.50 Å)", "Al3": "4 Al (2 at 2.73 and 2 at 2.75 Å) and 6 Ba (4 at 3.64 and 2 at 3.76 Å)"}, "lowest_mixture_of_other_formulas": [{"formula": "BaAl4", "space_group": "I4/mmm", "share_of_atoms": 0.653, "formation_energy_eV_per_atom": -0.28, "structure_is_from": "the Materials Project"}, {"formula": "Ba21Al40", "space_group": "P31m", "share_of_atoms": 0.347, "formation_energy_eV_per_atom": -0.298, "structure_is_from": "the Materials Project"}], "energy_above_that_mixture_meV_per_atom": 50}, "notes_on_the_results": {"notes": ["Another structure of this formula, one built by analogy with a form of BaTl₃, in space group P6_3/mmc, lies 37 meV per atom above the crystal.", "No moments survive from a start with parallel spins."]}, "run_times": {"relaxation_and_ground_state": ["The learned potential PET-MAD, first guess at the structure, which DFT may not use (8 atoms): 12 s on 4 vCPUs (AMD EPYC).", "r²SCAN single point, 4 runs (8 atoms): from 10 s (144 k-points, light settings) to 22 s (144 k-points, spin-polarised, light settings) on 4 vCPUs (Intel Xeon), summing to 69 s.", "r²SCAN relaxation, 2 runs (8 atoms): 7 s (450 k-points, 4 steps) and 9 s (200 k-points, 5 steps) on 16 vCPUs (Intel Xeon).", "r²SCAN single point with band energies (8 atoms, 224 k-points, bands at 212 k-points): 8 s on 16 vCPUs (Intel Xeon).", "Together these used 12 vCPU-minutes."]}}